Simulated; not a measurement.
{"series": "dissociative adsorption, as the crystal changes (reaction: Bi(CH₃)₃(g) → Bi(CH₃)₂* + CH₃*; face: (110); cover of the other sites: none; site: two bonded surface atoms)", "what_changes": "the crystal", "about": "These values are gathered from the members' own records, and the series may have further members that aren't given here. A pair of members is compared in the methods that have both. The methods disagree on it if two put it in opposite orders, each by more than any stated margin, and it's otherwise too close to tell if one is within that margin. Signs are counted likewise. A percentage is null where the mean size is within the margin. Agreement between methods doesn't show that they're right.", "quantities": [{"quantity": "the barrier from the lowest earlier minimum on the surface to the saddle, in eV", "methods_and_checks": ["Plane-wave PAW DFT on slabs in VASP 6.6.1, with no zero-point terms. A learned potential proposed the structures, r²SCAN+rVV10 converged them, and any other method is a single point on those. This sort of step missed our check against measurements. Against 3 measured activation energies of hydrides' and HCl's sticking on Si(001) and Ge(001), with zero-point terms added and the lowest of our mechanisms for each, r²SCAN+rVV10 was off by 0.33 eV on average (98% of their mean size), and too low in each. On the same structures the error was 0.26 eV (77%) in HSE06-D3(BJ), 0.21 eV (62%) in rev-vdW-DF2, 0.19 eV (57%) in RPBE. An apparent activation energy of sticking is only a rough measure of the saddle's energy from the gas. These checks, and any counts of repeated searches, are from calculations in our DFT code, another code. On our DFT code's structures for 81 cases, VASP's barriers and energies differed from that code's by a mean 0.016 eV in r²SCAN+rVV10 (1.4% of their mean size), by 0.009 eV or less in HSE06-D3(BJ) and RPBE (under 1%), and by 0.031 eV in rev-vdW-DF2 (3%). In the 38 quickest of 64 cases that were repeated whole, r²SCAN+rVV10's values differed by a median 0.013 eV (1%). But three of those searches ended with another path or site, and had values up to fourfold, or 1.5 eV, apart. RPBE has no dispersion term, so can put a state that dispersion binds, as it does a large adsorbed molecule, far too high. The methods' agreement is therefore also counted without it."], "members": [{"member": "AlAs, at two bonded surface atoms (bare Al and bare As)", "note": "Its own record lists a doubt.", "r²SCAN+rVV10": 0.92, "HSE06-D3(BJ)": 1.02, "rev-vdW-DF2": 0.87, "RPBE": 0.91}, {"member": "GaP, at two bonded surface atoms (bare Ga and bare P)", "r²SCAN+rVV10": 1.11, "HSE06-D3(BJ)": 1.19, "rev-vdW-DF2": 1.07, "RPBE": 1.1}, {"member": "InP, at two bonded surface atoms (bare In and bare P)", "note": "Its reaction energy is for the product in which Bi(CH₃)₂ goes to the In atom and CH₃ to the P atom, and its other values are for a path on which Bi(CH₃)₂ goes to the P atom and CH₃ to the In atom.", "r²SCAN+rVV10": 1.31, "HSE06-D3(BJ)": 1.39, "rev-vdW-DF2": 1.25, "RPBE": 1.25}], "agreement": {"margin": 0.03, "all methods but RPBE": {"on_each_member's_sign": {"agree": 3, "disagree": 0}, "on_each_pair's_order": {"agree": 3, "disagree": 0}}, "all methods": {"on_each_member's_sign": {"agree": 3, "disagree": 0}, "on_each_pair's_order": {"agree": 3, "disagree": 0}}, "HSE06-D3(BJ) against r²SCAN+rVV10": {"on_each_member's_sign": {"agree": 3, "disagree": 0}, "on_each_pair's_order": {"agree": 3, "disagree": 0}, "mean_difference": 0.0867, "mean_absolute_difference_as_percent_of_the_mean_size": 7.8, "mean_absolute_difference_in_changes_between_members_as_percent_of_their_mean_size": 5.1}, "rev-vdW-DF2 against r²SCAN+rVV10": {"on_each_member's_sign": {"agree": 3, "disagree": 0}, "on_each_pair's_order": {"agree": 3, "disagree": 0}, "mean_difference": -0.05, "mean_absolute_difference_as_percent_of_the_mean_size": 4.5, "mean_absolute_difference_in_changes_between_members_as_percent_of_their_mean_size": 5.1}, "RPBE against r²SCAN+rVV10": {"on_each_member's_sign": {"agree": 3, "disagree": 0}, "on_each_pair's_order": {"agree": 3, "disagree": 0}, "mean_difference": -0.0267, "mean_absolute_difference_as_percent_of_the_mean_size": 2.4, "mean_absolute_difference_in_changes_between_members_as_percent_of_their_mean_size": 12.8}}}, {"quantity": "the largest rise on the whole way from the reactants to the products, any desorption included, in eV", "methods_and_checks": ["Plane-wave PAW DFT on slabs in VASP 6.6.1, with no zero-point terms. A learned potential proposed the structures, r²SCAN+rVV10 converged them, and any other method is a single point on those. This sort of step missed our check against measurements. Against 3 measured activation energies of hydrides' and HCl's sticking on Si(001) and Ge(001), with zero-point terms added and the lowest of our mechanisms for each, r²SCAN+rVV10 was off by 0.33 eV on average (98% of their mean size), and too low in each. On the same structures the error was 0.26 eV (77%) in HSE06-D3(BJ), 0.21 eV (62%) in rev-vdW-DF2, 0.19 eV (57%) in RPBE. An apparent activation energy of sticking is only a rough measure of the saddle's energy from the gas. These checks, and any counts of repeated searches, are from calculations in our DFT code, another code. On our DFT code's structures for 81 cases, VASP's barriers and energies differed from that code's by a mean 0.016 eV in r²SCAN+rVV10 (1.4% of their mean size), by 0.009 eV or less in HSE06-D3(BJ) and RPBE (under 1%), and by 0.031 eV in rev-vdW-DF2 (3%). In the 38 quickest of 64 cases that were repeated whole, r²SCAN+rVV10's values differed by a median 0.013 eV (1%). But three of those searches ended with another path or site, and had values up to fourfold, or 1.5 eV, apart. RPBE has no dispersion term, so can put a state that dispersion binds, as it does a large adsorbed molecule, far too high. The methods' agreement is therefore also counted without it."], "members": [{"member": "AlAs, at two bonded surface atoms (bare Al and bare As)", "note": "Its own record lists a doubt.", "r²SCAN+rVV10": 0.92, "HSE06-D3(BJ)": 1.02, "rev-vdW-DF2": 0.87, "RPBE": 0.91}, {"member": "GaP, at two bonded surface atoms (bare Ga and bare P)", "r²SCAN+rVV10": 1.11, "HSE06-D3(BJ)": 1.19, "rev-vdW-DF2": 1.07, "RPBE": 1.1}, {"member": "InP, at two bonded surface atoms (bare In and bare P)", "note": "Its reaction energy is for the product in which Bi(CH₃)₂ goes to the In atom and CH₃ to the P atom, and its other values are for a path on which Bi(CH₃)₂ goes to the P atom and CH₃ to the In atom.", "r²SCAN+rVV10": 1.31, "HSE06-D3(BJ)": 1.39, "rev-vdW-DF2": 1.25, "RPBE": 1.25}], "agreement": {"margin": 0.03, "all methods but RPBE": {"on_each_member's_sign": {"agree": 3, "disagree": 0}, "on_each_pair's_order": {"agree": 3, "disagree": 0}}, "all methods": {"on_each_member's_sign": {"agree": 3, "disagree": 0}, "on_each_pair's_order": {"agree": 3, "disagree": 0}}, "HSE06-D3(BJ) against r²SCAN+rVV10": {"on_each_member's_sign": {"agree": 3, "disagree": 0}, "on_each_pair's_order": {"agree": 3, "disagree": 0}, "mean_difference": 0.0867, "mean_absolute_difference_as_percent_of_the_mean_size": 7.8, "mean_absolute_difference_in_changes_between_members_as_percent_of_their_mean_size": 5.1}, "rev-vdW-DF2 against r²SCAN+rVV10": {"on_each_member's_sign": {"agree": 3, "disagree": 0}, "on_each_pair's_order": {"agree": 3, "disagree": 0}, "mean_difference": -0.05, "mean_absolute_difference_as_percent_of_the_mean_size": 4.5, "mean_absolute_difference_in_changes_between_members_as_percent_of_their_mean_size": 5.1}, "RPBE against r²SCAN+rVV10": {"on_each_member's_sign": {"agree": 3, "disagree": 0}, "on_each_pair's_order": {"agree": 3, "disagree": 0}, "mean_difference": -0.0267, "mean_absolute_difference_as_percent_of_the_mean_size": 2.4, "mean_absolute_difference_in_changes_between_members_as_percent_of_their_mean_size": 12.8}}}, {"quantity": "the saddle's energy from the gas, in eV", "methods_and_checks": ["Plane-wave PAW DFT on slabs in VASP 6.6.1, with no zero-point terms. A learned potential proposed the structures, r²SCAN+rVV10 converged them, and any other method is a single point on those. This sort of step missed our check against measurements. Against 3 measured activation energies of hydrides' and HCl's sticking on Si(001) and Ge(001), with zero-point terms added and the lowest of our mechanisms for each, r²SCAN+rVV10 was off by 0.33 eV on average (98% of their mean size), and too low in each. On the same structures the error was 0.26 eV (77%) in HSE06-D3(BJ), 0.21 eV (62%) in rev-vdW-DF2, 0.19 eV (57%) in RPBE. An apparent activation energy of sticking is only a rough measure of the saddle's energy from the gas. These checks, and any counts of repeated searches, are from calculations in our DFT code, another code. On our DFT code's structures for 81 cases, VASP's barriers and energies differed from that code's by a mean 0.016 eV in r²SCAN+rVV10 (1.4% of their mean size), by 0.009 eV or less in HSE06-D3(BJ) and RPBE (under 1%), and by 0.031 eV in rev-vdW-DF2 (3%). In the 38 quickest of 64 cases that were repeated whole, r²SCAN+rVV10's values differed by a median 0.013 eV (1%). But three of those searches ended with another path or site, and had values up to fourfold, or 1.5 eV, apart. RPBE has no dispersion term, so can put a state that dispersion binds, as it does a large adsorbed molecule, far too high. The methods' agreement is therefore also counted without it."], "members": [{"member": "AlAs, at two bonded surface atoms (bare Al and bare As)", "note": "Its own record lists a doubt.", "r²SCAN+rVV10": -0.08, "HSE06-D3(BJ)": -0.25, "rev-vdW-DF2": 0.02, "RPBE": 0.82}, {"member": "GaP, at two bonded surface atoms (bare Ga and bare P)", "r²SCAN+rVV10": 0.14, "HSE06-D3(BJ)": -0.04, "rev-vdW-DF2": 0.23, "RPBE": 1.09}, {"member": "InP, at two bonded surface atoms (bare In and bare P)", "note": "Its reaction energy is for the product in which Bi(CH₃)₂ goes to the In atom and CH₃ to the P atom, and its other values are for a path on which Bi(CH₃)₂ goes to the P atom and CH₃ to the In atom.", "r²SCAN+rVV10": 0.41, "HSE06-D3(BJ)": 0.23, "rev-vdW-DF2": 0.47, "RPBE": 1.26}], "agreement": {"margin": 0.03, "all methods but RPBE": {"on_each_member's_sign": {"agree": 1, "disagree": 1, "too_close_to_tell": 1}, "on_each_pair's_order": {"agree": 3, "disagree": 0}}, "all methods": {"on_each_member's_sign": {"agree": 1, "disagree": 2}, "on_each_pair's_order": {"agree": 3, "disagree": 0}}, "HSE06-D3(BJ) against r²SCAN+rVV10": {"on_each_member's_sign": {"agree": 2, "disagree": 1}, "on_each_pair's_order": {"agree": 3, "disagree": 0}, "mean_difference": -0.177, "mean_absolute_difference_as_percent_of_the_mean_size": 84.1, "mean_absolute_difference_in_changes_between_members_as_percent_of_their_mean_size": 2.0}, "rev-vdW-DF2 against r²SCAN+rVV10": {"on_each_member's_sign": {"agree": 2, "disagree": 0, "too_close_to_tell": 1}, "on_each_pair's_order": {"agree": 3, "disagree": 0}, "mean_difference": 0.0833, "mean_absolute_difference_as_percent_of_the_mean_size": 39.7, "mean_absolute_difference_in_changes_between_members_as_percent_of_their_mean_size": 8.2}, "RPBE against r²SCAN+rVV10": {"on_each_member's_sign": {"agree": 2, "disagree": 1}, "on_each_pair's_order": {"agree": 3, "disagree": 0}, "mean_difference": 0.9, "mean_absolute_difference_as_percent_of_the_mean_size": 428.6, "mean_absolute_difference_in_changes_between_members_as_percent_of_their_mean_size": 20.4}}}, {"quantity": "the adsorption energy, in eV", "methods_and_checks": ["Plane-wave PAW DFT on slabs in VASP 6.6.1, with no zero-point terms. A learned potential proposed the structures, r²SCAN+rVV10 converged them, and any other method is a single point on those. This sort of step missed our check against measurements. Against 3 measured activation energies of hydrides' and HCl's sticking on Si(001) and Ge(001), with zero-point terms added and the lowest of our mechanisms for each, r²SCAN+rVV10 was off by 0.33 eV on average (98% of their mean size), and too low in each. On the same structures the error was 0.26 eV (77%) in HSE06-D3(BJ), 0.21 eV (62%) in rev-vdW-DF2, 0.19 eV (57%) in RPBE. An apparent activation energy of sticking is only a rough measure of the saddle's energy from the gas. These checks, and any counts of repeated searches, are from calculations in our DFT code, another code. On our DFT code's structures for 81 cases, VASP's barriers and energies differed from that code's by a mean 0.016 eV in r²SCAN+rVV10 (1.4% of their mean size), by 0.009 eV or less in HSE06-D3(BJ) and RPBE (under 1%), and by 0.031 eV in rev-vdW-DF2 (3%). In the 38 quickest of 64 cases that were repeated whole, r²SCAN+rVV10's values differed by a median 0.013 eV (1%). But three of those searches ended with another path or site, and had values up to fourfold, or 1.5 eV, apart. RPBE has no dispersion term, so can put a state that dispersion binds, as it does a large adsorbed molecule, far too high. The methods' agreement is therefore also counted without it."], "members": [{"member": "AlAs, at two bonded surface atoms (bare Al and bare As)", "note": "Its own record lists a doubt.", "r²SCAN+rVV10": -1.0, "HSE06-D3(BJ)": -1.27, "rev-vdW-DF2": -0.85, "RPBE": -0.09}, {"member": "GaP, at two bonded surface atoms (bare Ga and bare P)", "r²SCAN+rVV10": -0.97, "HSE06-D3(BJ)": -1.23, "rev-vdW-DF2": -0.84, "RPBE": -0.01}, {"member": "InP, at two bonded surface atoms (bare In and bare P)", "note": "Its reaction energy is for the product in which Bi(CH₃)₂ goes to the In atom and CH₃ to the P atom, and its other values are for a path on which Bi(CH₃)₂ goes to the P atom and CH₃ to the In atom.", "r²SCAN+rVV10": -0.9, "HSE06-D3(BJ)": -1.15, "rev-vdW-DF2": -0.78, "RPBE": 0.01}], "agreement": {"margin": 0.03, "all methods but RPBE": {"on_each_member's_sign": {"agree": 3, "disagree": 0}, "on_each_pair's_order": {"agree": 2, "disagree": 0, "too_close_to_tell": 1}}, "all methods": {"on_each_member's_sign": {"agree": 1, "disagree": 0, "too_close_to_tell": 2}, "on_each_pair's_order": {"agree": 1, "disagree": 0, "too_close_to_tell": 2}}, "HSE06-D3(BJ) against r²SCAN+rVV10": {"on_each_member's_sign": {"agree": 3, "disagree": 0}, "on_each_pair's_order": {"agree": 2, "disagree": 0, "too_close_to_tell": 1}, "mean_difference": -0.26, "mean_absolute_difference_as_percent_of_the_mean_size": 27.2, "mean_absolute_difference_in_changes_between_members_as_percent_of_their_mean_size": 20.0}, "rev-vdW-DF2 against r²SCAN+rVV10": {"on_each_member's_sign": {"agree": 3, "disagree": 0}, "on_each_pair's_order": {"agree": 2, "disagree": 0, "too_close_to_tell": 1}, "mean_difference": 0.133, "mean_absolute_difference_as_percent_of_the_mean_size": 13.9, "mean_absolute_difference_in_changes_between_members_as_percent_of_their_mean_size": 30.0}, "RPBE against r²SCAN+rVV10": {"on_each_member's_sign": {"agree": 1, "disagree": 0, "too_close_to_tell": 2}, "on_each_pair's_order": {"agree": 1, "disagree": 0, "too_close_to_tell": 2}, "mean_difference": 0.927, "mean_absolute_difference_as_percent_of_the_mean_size": 96.9, "mean_absolute_difference_in_changes_between_members_as_percent_of_their_mean_size": 50.0}}}, {"quantity": "the reaction energy, in eV", "methods_and_checks": ["Plane-wave PAW DFT on slabs in VASP 6.6.1, with no zero-point terms. A learned potential proposed the structures, r²SCAN+rVV10 converged them, and any other method is a single point on those. This sort of step missed our check against measurements. Against 3 measured activation energies of hydrides' and HCl's sticking on Si(001) and Ge(001), with zero-point terms added and the lowest of our mechanisms for each, r²SCAN+rVV10 was off by 0.33 eV on average (98% of their mean size), and too low in each. On the same structures the error was 0.26 eV (77%) in HSE06-D3(BJ), 0.21 eV (62%) in rev-vdW-DF2, 0.19 eV (57%) in RPBE. An apparent activation energy of sticking is only a rough measure of the saddle's energy from the gas. These checks, and any counts of repeated searches, are from calculations in our DFT code, another code. On our DFT code's structures for 81 cases, VASP's barriers and energies differed from that code's by a mean 0.016 eV in r²SCAN+rVV10 (1.4% of their mean size), by 0.009 eV or less in HSE06-D3(BJ) and RPBE (under 1%), and by 0.031 eV in rev-vdW-DF2 (3%). In the 38 quickest of 64 cases that were repeated whole, r²SCAN+rVV10's values differed by a median 0.013 eV (1%). But three of those searches ended with another path or site, and had values up to fourfold, or 1.5 eV, apart. RPBE has no dispersion term, so can put a state that dispersion binds, as it does a large adsorbed molecule, far too high. The methods' agreement is therefore also counted without it."], "members": [{"member": "AlAs, at two bonded surface atoms (bare Al and bare As)", "note": "Its own record lists a doubt.", "r²SCAN+rVV10": -1.85, "HSE06-D3(BJ)": -2.2, "rev-vdW-DF2": -1.69, "RPBE": -0.7}, {"member": "GaP, at two bonded surface atoms (bare Ga and bare P)", "r²SCAN+rVV10": -1.75, "HSE06-D3(BJ)": -2.09, "rev-vdW-DF2": -1.59, "RPBE": -0.49}, {"member": "InP, at two bonded surface atoms (bare In and bare P)", "note": "Its reaction energy is for the product in which Bi(CH₃)₂ goes to the In atom and CH₃ to the P atom, and its other values are for a path on which Bi(CH₃)₂ goes to the P atom and CH₃ to the In atom.", "r²SCAN+rVV10": -1.55, "HSE06-D3(BJ)": -1.86, "rev-vdW-DF2": -1.46, "RPBE": -0.45}], "agreement": {"margin": 0.03, "all methods but RPBE": {"on_each_member's_sign": {"agree": 3, "disagree": 0}, "on_each_pair's_order": {"agree": 3, "disagree": 0}}, "all methods": {"on_each_member's_sign": {"agree": 3, "disagree": 0}, "on_each_pair's_order": {"agree": 3, "disagree": 0}}, "HSE06-D3(BJ) against r²SCAN+rVV10": {"on_each_member's_sign": {"agree": 3, "disagree": 0}, "on_each_pair's_order": {"agree": 3, "disagree": 0}, "mean_difference": -0.333, "mean_absolute_difference_as_percent_of_the_mean_size": 19.4, "mean_absolute_difference_in_changes_between_members_as_percent_of_their_mean_size": 13.3}, "rev-vdW-DF2 against r²SCAN+rVV10": {"on_each_member's_sign": {"agree": 3, "disagree": 0}, "on_each_pair's_order": {"agree": 3, "disagree": 0}, "mean_difference": 0.137, "mean_absolute_difference_as_percent_of_the_mean_size": 8.0, "mean_absolute_difference_in_changes_between_members_as_percent_of_their_mean_size": 23.3}, "RPBE against r²SCAN+rVV10": {"on_each_member's_sign": {"agree": 3, "disagree": 0}, "on_each_pair's_order": {"agree": 3, "disagree": 0}, "mean_difference": 1.17, "mean_absolute_difference_as_percent_of_the_mean_size": 68.2, "mean_absolute_difference_in_changes_between_members_as_percent_of_their_mean_size": 53.3}}}]}